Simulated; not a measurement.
{"formula": "BaAgCuF6", "space_group": "C2", "property": "electric field gradients and quadrupole couplings", "method": {"name": "r²SCAN+U (U = 3 eV on Cu)", "program": "dft", "known_error": "In our tests on 74 crystals, none a known magnet or with a U, 83 quadrupole couplings lay typically 10% from the measured ones, but small ones can be far off, and in four salts with nearly degenerate d orbitals Fe's Mössbauer splittings were mostly 1.6 to 3 times too large."}, "notes": ["The gradients are for atoms at rest. Vzz is the tensor's principal value of largest size. A coupling is the size of eQVzz/h, for the isotope's tabulated quadrupole moment Q (Stone, IAEA, INDC(NDS)-0833, 2021). A site's number counts its element's sites in the structure's order.", "The gradients are those of the magnetic state, whose order, uneven filling of the orbitals or slight distortion can give a site a gradient or an asymmetry that the structure's symmetry forbids. Where it makes a site's atoms differ, the largest is given. An NQR line leaves out the hyperfine field of that order, which would split it.", "The remaining notes are on the crystal's structure and ground state.", "r²SCAN+U can choose the wrong magnetic order, or give one to a crystal that really has none.", "Where Cu is beyond divalent, the gap and the moments can be false: r²SCAN with a U gave both to LaCuO₃, whose films are paramagnetic metals (Wang et al., arXiv:2504.07369, 2025).", "With a U, an order of the d orbitals can distort a crystal far more than it really does."], "caution": "The crystal's structure or ground state is in some doubt; see the notes after the results.", "values": {"sites": {"Ag": {"Vzz_1e21_V_per_m2": 22.5, "asymmetry": 0.53}, "Ba": {"Vzz_1e21_V_per_m2": -6.2, "asymmetry": 0.44, "isotope": "137Ba", "quadrupole_coupling_size_MHz": 35.4, "highest_NQR_line_MHz": 18.2}, "Cu": {"Vzz_1e21_V_per_m2": -22.1, "asymmetry": 0.07, "Vzz_axis": "at 89° to its shortest bond (to F)", "isotope": "63Cu", "quadrupole_coupling_size_MHz": 117, "highest_NQR_line_MHz": 58.7}, "F1": {"Vzz_1e21_V_per_m2": 7.6, "asymmetry": 0.46}, "F2": {"Vzz_1e21_V_per_m2": -10.1, "asymmetry": 0.59}, "F3": {"Vzz_1e21_V_per_m2": 6.24, "asymmetry": 0.33}}}, "structure": {"cell": {"a": 5.683, "b": 9.04, "c": 5.676, "beta": 92.82}, "sites": [["Ag", "2a", 0, 0, 0], ["Ba", "2b", 0, 0.3222, 0.5], ["Cu", "2a", 0, 0.6372, 0], ["F", "4c", 0.1692, 0.781, 0.1772], ["F", "4c", 0.1861, 0.4894, 0.1735], ["F", "4c", 0.2222, 0.0963, 0.2883]], "relaxed_in": "r²SCAN+U (U = 3 eV on Cu)", "starting_structure": "a calculated one from the Alexandria database"}, "ground_state": {"method": "r²SCAN+U", "program": "dft", "energy_above_hull_meV_per_atom": 76, "magnetic_order": "ferromagnetic", "kind_of_order_is_decided_in_this_method": false}, "notes_on_the_results": {"notes": ["By Löwdin's projections, Cu's d orbitals hold 9.16 electrons, and dxy + dx²−y² − (dxz + dyz)/2 − dz² is −0.77, with z along the axis of Vzz. These counts move charge from anions to cations, so they compare only between sites with like neighbours, and to about 0.03 electron. A positive imbalance makes Vzz more positive, but uneven p orbitals, which aren't counted, often outweigh it.", "The remaining notes are on the crystal's structure and ground state.", "The crystal's relaxation moved far from the starting structure.", "The crystal's relaxation began in space group P312 with 9 atoms in the primitive cell, and didn't keep that symmetry.", "The magnetic order is undecided, since the lowest states are too close to rank with confidence.", "The gap depends on the order: in r²SCAN+U and on the same k-points, another state, with opposed spins and no net moment, has a gap that is 0.07 eV wider.", "The electrons with a U may settle in several states, and this is the lowest that a search found in this cell.", "The crystal has moments on Ag, which has no U, and in our tests on such compounds the gap in r²SCAN+U was typically a third of HSE06's."]}, "run_times": {"this_property": ["r²SCAN+U single point with electric field gradients (9 atoms, 256 k-points, spin-polarised): 31 s on 16 vCPUs (AMD EPYC).", "r²SCAN+U single point (9 atoms, 256 k-points, spin-polarised): 36 s on 16 vCPUs (AMD EPYC).", "Together these used 18 vCPU-minutes."]}}